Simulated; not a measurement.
{"formula": "BaPd4In2Sn", "space_group": "R-3m", "property": "relaxed structure and formation energy", "method": {"name": "r²SCAN", "program": "dft", "known_error": "On alloys and other crystals with few anions or none in our tests, it missed measured formation enthalpies by 0.05 eV per atom and volumes by 1.5% on average. Its competing phases and elements may have used any of our builds. Put on one zero, their energies agreed within 0.13 meV per atom in nine of ten, but about one magnetic run in fifty ended in another state."}, "notes": ["A learned potential took the relaxation's first steps, and DFT finished it. No distortion of lower symmetry was looked for, except any that an order of spins or orbitals brings, so the crystal may be unstable against one.", "The values with spin–orbit coupling rest on a further run, with no atom moved. All the others leave it out.", "The hull is built from a list of measured and predicted phases of these elements, in the same method. Most of those were relaxed by a learned potential and then loosely by DFT, which in a few left the potential's cell as it was.", "In our tests the cohesive energies of 22 transition metals missed by 0.4 eV per atom on average, and a compound carries its elements' errors in proportion.", "The states at the Fermi level are averaged over about 0.1 eV.", "A label such as Pd1 counts that element's sites, in the structure's order.", "Our list of phases has no other structure of this formula, so none was compared.", "r²SCAN puts grey tin, the reference for Sn, about 0.1 eV per atom too far below white tin, the metal (against the real difference in Mehl et al., arXiv:2010.07168). So a metal's formation energy can be about 0.1 eV too high for each Sn atom, as our fit to measured intermetallics also finds, with a wide scatter. That changes its energy above the hull only where elemental Sn is a competing phase."], "structure": {"cell": {"a": 4.579, "c": 29.153}, "sites": [["Ba", "3a", 0, 0, 0], ["Pd", "6c", 0, 0, 0.1387], ["Pd", "6c", 0, 0, 0.4095], ["In", "6c", 0, 0, 0.2404], ["Sn", "3b", 0, 0, 0.5]], "relaxed_in": "r²SCAN", "before_relaxation": {"source": "a calculated one from the Alexandria database", "space_group": "R-3m", "cell": {"a": 4.634, "c": 29.027}, "sites": [["Ba", "3a", 0, 0, 0], ["Pd", "6c", 0, 0, 0.1375], ["Pd", "6c", 0, 0, 0.4083], ["In", "6c", 0, 0, 0.2405], ["Sn", "3b", 0, 0, 0.5]]}}, "values": {"formation_energy_eV_per_atom": -0.566, "energy_above_hull_meV_per_atom": 117, "cohesive_energy_eV_per_atom": 3.88, "band_gap_eV": 0.0, "states_at_fermi_level_per_eV_per_atom": 0.5, "unenhanced_sommerfeld_coefficient_mJ_per_K2_per_mol_of_atoms": 1.19, "density_g_per_cm3": 8.58, "volume_Å3_per_atom": 22.05, "magnetic_order": "none", "formation_energy_with_spin_orbit_eV_per_atom": -0.562, "band_gap_with_spin_orbit_eV": 0.0, "states_at_fermi_level_with_spin_orbit_per_eV_per_atom": 0.51, "dimensions_of_bonding": 3, "is_polar": false, "nearest_neighbours_Å": {"Pd–Sn": 2.64, "Pd–In": 2.69, "Ba–Pd": 3.45}, "neighbours": {"Ba": "6 Pd at 3.45 Å and 6 In at 3.79 Å", "Pd1": "3 Sn at 2.77 Å, 4 In (3 at 2.96 and 1 at 2.97 Å) and 6 Pd (3 at 3.11 and 3 at 3.21 Å)", "Pd2": "1 Sn at 2.64 Å, 3 In at 2.69 Å, 3 Pd at 3.21 Å and 3 Ba at 3.45 Å", "In": "7 Pd (3 at 2.69, 3 at 2.96 and 1 at 2.97 Å), 3 Sn at 3.41 Å and 3 Ba at 3.79 Å", "Sn": "8 Pd (2 at 2.64 and 6 at 2.77 Å) [cube]"}, "lowest_mixture_of_other_formulas": [{"formula": "BaPd3In2", "space_group": "P6mm", "share_of_atoms": 0.353, "formation_energy_eV_per_atom": -0.707, "structure_is_from": "our own calculations"}, {"formula": "Pd13In9", "space_group": "P-3m1", "share_of_atoms": 0.324, "formation_energy_eV_per_atom": -0.588, "structure_is_by_analogy": true}, {"formula": "BaPd2Sn2", "space_group": "P2_1/m", "share_of_atoms": 0.294, "formation_energy_eV_per_atom": -0.752, "structure_is_from": "OQMD"}, {"formula": "BaPd2Sn", "space_group": "Pmmn", "share_of_atoms": 0.029, "formation_energy_eV_per_atom": -0.755, "structure_is_from": "Alexandria"}], "energy_above_that_mixture_meV_per_atom": 117}, "notes_on_the_results": {"notes": ["The formation energy is relative to bcc Ba, fcc Pd (ferromagnetic in r²SCAN, unlike the real metal; the moments lower that metal by about 10 meV per Pd atom), tetragonal In and grey Sn.", "No lower state came from starting with parallel spins."]}, "run_times": {"relaxation_and_ground_state": ["The learned potential PET-MAD, first guess at the structure, which DFT may not use (8 atoms): 13 s on 4 vCPUs (AMD EPYC).", "r²SCAN single point, 5 runs (8 atoms): from 10 s (50 k-points, spin-polarised) to 20 s (578 k-points) on 4 vCPUs (AMD EPYC), summing to 78 s.", "r²SCAN relaxation, 2 runs (8 atoms): 9 s (256 k-points, 6 steps) and 13 s (578 k-points, 5 steps) on 16 vCPUs (AMD EPYC).", "r²SCAN single point with band energies (8 atoms, 338 k-points, bands at 154 k-points): 14 s on 16 vCPUs (AMD EPYC).", "r²SCAN single point with density of states (8 atoms, 100 k-points, 800-point k-mesh for the density of states): 16 s on 4 vCPUs (AMD EPYC).", "r²SCAN+SOC single point with density of states (8 atoms, 100 k-points, 800-point k-mesh for the density of states): 16 s on 16 vCPUs (AMD EPYC).", "Together these used 21 vCPU-minutes."]}}